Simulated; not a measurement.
{"formula": "Ra3Y2O5Cl2", "space_group": "I4/mmm", "property": "spin–orbit splittings at the band edges", "method": {"name": "r²SCAN with spin–orbit coupling", "program": "dft", "known_error": "In our tests on 11 semiconductors with no atom heavier than tellurium, r²SCAN's split-off energies were typically 5% under the measured ones (in Carrier and Wei, arXiv:cond-mat/0403409), while its gaps are usually too narrow, and its spin splittings have had only one test against measurement (Sakano et al., arXiv:1205.3005)."}, "notes": ["The bands, and so the gap, were made self-consistent with spin–orbit coupling, with no atom moved.", "The crystal has an inversion, which with time reversal keeps every level twofold, so no band's spins are split.", "Coordinates of k are in the reciprocal axes of the conventional cell.", "The remaining notes are on the crystal's structure and ground state.", "Nearly all the compounds of Ra from which the hull is built are copies of like elements' compounds, so a missing competing phase is likelier than usual.", "The gap in r²SCAN is typically 20 to 30% too narrow, by our tests."], "structure": {"cell": {"a": 4.473, "c": 25.457}, "sites": [["Ra", "2a", 0, 0, 0], ["Ra", "4e", 0, 0, 0.1615], ["Y", "4e", 0, 0, 0.4163], ["O", "2b", 0, 0, 0.5], ["O", "8g", 0, 0.5, 0.0946], ["Cl", "4e", 0, 0, 0.2964]], "relaxed_in": "r²SCAN", "starting_structure": "a guess, made by putting other elements into another crystal's structure, with its cell estimated from like compounds, by learned potentials and a fit to DFT's volumes"}, "values": {"r²SCAN_gap_without_the_coupling_eV": 4.46, "r²SCAN_gap_with_the_coupling_eV": 4.45, "valence_top_at": "Γ", "conduction_bottom_at": "zone-boundary point k = (0, 0, 1)", "valence_spin_splitting_meV": 0, "valence_spin_splitting_coefficient_α_eV_Å": 0, "conduction_spin_splitting_meV": 0, "conduction_spin_splitting_coefficient_α_eV_Å": 0}, "ground_state": {"method": "r²SCAN", "program": "dft", "energy_above_hull_meV_per_atom": 0, "magnetic_order": "none"}, "notes_on_the_results": {"notes": ["Without the coupling, neither edge is a threefold level that lies clear of the other bands, so no split-off energy is given."]}, "run_times": {"this_property": ["r²SCAN+SOC single point with band energies (12 atoms, 49 k-points, with a search for the band edges over many further k-points): 2.8 min on 16 vCPUs (Intel Xeon)."]}}